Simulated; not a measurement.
{"formula": "FeB", "space_group": "Pnma", "property": "surface energy and work function", "of": {"face": "(2 1 0)", "termination": "B, with Fe at 0.14 Å beneath it as cut"}, "method": {"name": "r²SCAN on a slab", "program": "dft", "known_error": "In our r²SCAN tests on four faces of Fe and Ni, work functions were 0.25 to 1.0 eV too low, and Fe's mean surface energy matched measurement; other magnets' are untested."}, "notes": ["The slab was started in the crystal's magnetic order, and no other was tried at the face.", "The surface stress is rough: in our test on one face of a metal, it went from 0.8 to 1.9 N/m with the mesh and the thickness.", "The moments are sizes, for each element's outermost atoms, however deep those lie. Each is within a sphere whose radius is about 0.4 of its atom's shortest bond, so a change in that bond at the face changes the value by that alone.", "The slab is bare and stoichiometric. A learned potential (PET-OMat) chose its cut and starting positions, from which r²SCAN relaxed it. A reconstruction may have been missed, and no other thickness was tried.", "The remaining notes are on the crystal's structure and ground state.", "A real form can lie above another if it is made at high pressure or temperature. DFT can also misrank two forms, as r²SCAN puts rutile above anatase, and hcp Co above bcc.", "r²SCAN puts the magnetic metals Cr, Fe and Co too low in energy beside many of their compounds, so one that has been made can seem unstable, most of all where that element is among its competing phases.", "r²SCAN can give a metal moments that are too large, or that the real one lacks, and can choose the wrong order."], "caution": "The crystal's structure or ground state is in some doubt; see the notes after the results.", "structure": {"cell": {"a": 5.488, "b": 2.926, "c": 4.05}, "sites": [["Fe", "4c", 0.1806, 0.25, 0.1207], ["B", "4c", 0.0357, 0.25, 0.6156]], "relaxed_in": "r²SCAN", "starting_structure": "a measured one from the Crystallography Open Database", "slab": {"atoms": 96, "thickness_A": 12.0, "surface_cell": {"a": 4.05, "b": 16.05, "gamma": 90.2}}}, "values": {"surface_energy_J_per_m2": 2.16, "work_function_eV": 5.03, "tensile_surface_stress_averaged_over_directions_N_per_m": 4.5, "outer_atoms_move_out_from_slab_middle_A": {"B": -0.04}, "moment_within_spheres_of_topmost_atoms_μB": {"Fe": 2.31}, "their_moment_within_spheres_in_the_crystal_μB": {"Fe": 2.04}}, "measured": ["Measured on FeB (Pnma): work function 3.6 eV."], "ground_state": {"method": "r²SCAN", "program": "dft", "energy_above_hull_meV_per_atom": 20, "magnetic_order": "antiferromagnetic"}, "notes_on_the_results": {"notes": ["The cut breaks 36.9 Fe–B (2.11 to 2.18 Å), 36.9 Fe–Fe (2.58 to 2.93 Å) and 6.2 B–B (1.77 to 1.79 Å) bonds per nm², for the two new faces together.", "The remaining notes are on the crystal's structure and ground state.", "The crystal lies 20 meV per atom above another structure of this formula, one from the Materials Project in space group Cmcm.", "In its magnetic order, a distortion strains the crystal by up to 0.3% and shifts atoms by up to 0.04 Å, which is averaged out in the structure that is given."]}, "run_times": {"this_property": ["The learned potential PET-OMat, first guess at the structure, which DFT may not use (16 atoms): 9 s on 4 vCPUs (Intel Xeon).", "The learned potential PET-OMat, screening and relaxations of candidate slabs, 4 runs: from 42 s (at most 96 atoms, 1 face) to 2.5 min (at most 147 atoms, 2 faces) on 16 vCPUs, summing to 6.1 min.", "r²SCAN relaxation in a fixed cell, 3 runs (spin-polarised, cell with vacuum): from 3.5 min (16 atoms, 117 k-points, 7 steps) to 59 min (96 atoms, 27 k-points, 4 steps) on 16 vCPUs (AMD EPYC), summing to 72 min.", "r²SCAN single point (96 atoms, 56 k-points, spin-polarised, cell with vacuum): 15 min on 32 vCPUs (AMD EPYC).", "r²SCAN single point, 5 runs (spin-polarised): from 2.4 min (16 atoms, 266 k-points, cell with vacuum) to 8.6 min (16 atoms, 1,848 k-points) on 16 vCPUs (AMD EPYC), summing to 20 min.", "Together these used 34 vCPU-hours.", "These runs were for 3 cuts of its faces together."]}}